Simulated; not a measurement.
{"formula": "AgHg2InTe4", "space_group": "I-42m", "property": "spin–orbit splittings at the band edges", "method": {"name": "r²SCAN with spin–orbit coupling", "program": "dft", "known_error": "In our tests on 11 semiconductors with no atom heavier than tellurium, r²SCAN's split-off energies were typically 5% under the measured ones (in Carrier and Wei, arXiv:cond-mat/0403409), while its gaps are usually too narrow, and its spin splittings have had only one test against measurement (Sakano et al., arXiv:1205.3005)."}, "notes": ["The bands, and so the gap, were made self-consistent with spin–orbit coupling, with no atom moved.", "The remaining notes are on the crystal's structure and ground state.", "r²SCAN+rVV10 puts Cu's and Ag's filled d levels too high, so such a compound's gap is typically 0.6 to 1.1 eV too narrow, and can close."], "values": {"r²SCAN_gap_without_the_coupling_eV": 0.08, "r²SCAN_gap_with_the_coupling_eV": 0.0}, "structure": {"cell": {"a": 6.501, "c": 12.904}, "sites": [["Ag", "2a", 0, 0, 0], ["Hg", "4d", 0, 0.5, 0.25], ["In", "2b", 0, 0, 0.5], ["Te", "8i", 0.2475, 0.2475, 0.1223]], "relaxed_in": "r²SCAN+rVV10", "starting_structure": "a calculated one, made by putting other elements into a structure from the Materials Project or the Crystallography Open Database and relaxing it with the learned potential PET-OMat"}, "ground_state": {"method": "r²SCAN+rVV10", "program": "dft", "energy_above_hull_meV_per_atom": 1, "magnetic_order": "none"}, "notes_on_the_results": {"notes": ["With the coupling any gap is under 0.05 eV in this functional, so there are no band edges to tell of.", "HSE06 with the coupling keeps a gap, of 0.20 eV."]}, "run_times": {"this_property": ["r²SCAN single point, 2 runs (8 atoms): 6 s (32 k-points) and 24 s (392 k-points) on 4 vCPUs (AMD EPYC).", "r²SCAN single point with band energies (8 atoms, 200 k-points, bands at 90 k-points): 16 s on 16 vCPUs (AMD EPYC).", "r²SCAN single point with band energies, 2 runs (8 atoms, 200 k-points, bands at 3 k-points): 16 to 18 s each on 4 vCPUs (AMD EPYC).", "r²SCAN+SOC single point with band energies (8 atoms, 5×5×5 k-mesh, with a search for the band edges): 84 s on 16 vCPUs (AMD EPYC).", "Together these used 31 vCPU-minutes."]}}